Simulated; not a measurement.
{"material": "amorphous Hf₆₀Al₁₆Zr₁₆Ba₈ oxide", "nominal_atomic_percent": {"Al": 5.63, "Ba": 2.82, "Hf": 21.13, "O": 64.79, "Zr": 5.63}, "how_its_cells_were_made": "The learned potential PET-MAD-S 1.6 cooled 6 melts of about 100 atoms (starting temperature 4200 to 4500 K) at 92 to 99 K/ps, with its pressure corrected to DFT's, to 45% of their starting temperature, and then to 300 K in a few ps. VASP, in r²SCAN+rVV10 without spin, then relaxed each glass's atoms and volume at 0 K. Springs kept the hot anions from pairing. So fast a quench leaves more disorder than a real glass has, and the composition may really crystallise or unmix.", "cell": "Number 5 of 6. One cell's values scatter about the glass's.", "atoms_in_the_cell": {"Al": 6, "Ba": 3, "Hf": 21, "O": 64, "Zr": 5}, "structure": {"method": "A learned potential's quench, last relaxed in r²SCAN+rVV10 by our DFT code.", "cubic_cell_side_angstrom": 10.916, "positions_angstrom": {"Al": [[7.98, 4.1, 4.89], [0.09, 8.73, 4.02], [5.87, 0.53, 9.81], [6.63, 9.63, 7.7], [2.12, 4.06, 1.96], [1.21, 1.83, 2.89]], "Ba": [[3.02, 9.81, 8.46], [7.27, 8.06, 4.4], [10.2, 9.3, 7.59]], "Hf": [[7.07, 2.13, 1.94], [5.05, 5.27, 3.39], [8.22, 6.46, 8.13], [4.86, 5.06, 6.45], [1.94, 3.14, 5.58], [3.36, 2.89, 8.6], [4.3, 2.11, 3.53], [9.38, 2.72, 7.26], [0.63, 3.7, 10.29], [10.6, 5.51, 5.7], [9.83, 0.26, 1.77], [6.19, 1.58, 6.68], [9.97, 3.64, 2.57], [3.53, 10.36, 4.51], [3.12, 0.97, 0.41], [1.74, 9.39, 1.68], [7.01, 5.9, 0.52], [8.86, 0.5, 4.96], [8.12, 3.0, 10.13], [2.03, 5.96, 8.27], [3.14, 6.58, 0.68]], "O": [[9.88, 6.74, 7.01], [7.22, 10.16, 9.33], [9.11, 2.19, 1.09], [5.1, 9.36, 3.85], [8.13, 5.02, 9.66], [0.96, 0.46, 1.8], [6.29, 5.89, 7.57], [9.5, 10.27, 0.08], [8.68, 4.59, 6.58], [1.98, 2.1, 10.1], [5.05, 3.12, 7.15], [5.53, 0.9, 2.35], [3.82, 3.75, 4.8], [1.16, 3.76, 3.55], [5.21, 8.67, 8.2], [1.2, 7.49, 0.94], [10.13, 4.82, 0.88], [6.4, 4.91, 5.0], [9.46, 7.76, 9.54], [7.89, 2.34, 5.61], [2.11, 4.8, 0.32], [8.6, 7.1, 0.97], [1.79, 5.29, 6.14], [0.48, 7.13, 4.65], [10.61, 9.23, 2.39], [3.31, 9.24, 6.03], [9.44, 5.06, 4.11], [9.94, 0.93, 6.61], [0.69, 2.94, 1.4], [1.46, 7.73, 7.3], [9.97, 2.88, 9.23], [2.12, 10.21, 10.82], [4.26, 6.46, 4.81], [6.35, 6.33, 2.43], [4.46, 1.81, 9.94], [3.0, 7.19, 9.65], [6.91, 7.28, 9.8], [7.31, 10.67, 6.16], [4.86, 0.99, 5.13], [6.97, 9.13, 1.43], [2.3, 1.44, 4.31], [5.48, 0.32, 8.01], [8.1, 3.25, 3.28], [1.85, 9.15, 3.92], [7.72, 8.26, 7.25], [10.4, 1.67, 3.52], [3.0, 2.46, 1.97], [0.33, 5.73, 9.51], [4.75, 10.49, 10.86], [8.17, 0.4, 2.99], [5.01, 6.08, 0.03], [6.95, 1.46, 10.87], [9.75, 9.58, 4.92], [5.58, 3.4, 2.81], [7.57, 2.3, 8.27], [3.61, 8.31, 1.59], [2.6, 1.96, 7.02], [0.01, 3.45, 6.1], [7.1, 3.91, 0.77], [3.92, 4.86, 8.54], [3.75, 6.7, 7.14], [3.28, 5.36, 2.4], [3.3, 10.76, 2.37], [1.6, 3.94, 8.49]], "Zr": [[8.06, 8.92, 10.69], [5.15, 9.72, 1.83], [10.41, 6.7, 0.13], [5.02, 6.87, 8.93], [2.52, 7.42, 5.56]]}}, "density": {"method": "The volume that VASP's r²SCAN+rVV10 gave after the learned potential's quench.", "known_error": "It was 4% from the measured density (root mean square) in 45 oxide glasses and dense films.", "g_per_cm3": 7.41}, "thermal_conductivity": {"method": "Calculated by the harmonic theory of Allen and Feldman, in r²SCAN+rVV10 without spin, by our plane-wave PAW DFT code. That relaxed the cell's atoms again at its volume, to 0.003 eV/Å, and found its force constants by perturbation theory, at 500 eV and Γ. They were interpolated to 4×4×4 wavevectors, with the long-ranged forces of the Born charges. A mode's diffusivity sums its couplings to the others by the heat flux, and we gave that sum's delta function a Gaussian's standard deviation of 1.2 meV, which is four spacings of the lower half of the modes. The modes have Bose–Einstein statistics, and the structure is frozen at every temperature. Anharmonicity, the long free paths of sound waves, any electrons' heat and a film's interfaces are left out.", "known_error": "It usually reads low, and it failed its check on films. For about 55 bulk oxide glasses at room temperature, it gave a median 0.8 of the measured value, and 0.65 to 1.1 for eight in ten. About a quarter of those were measured as diffusivities, which we multiplied by our own heat capacities. For 19 oxide and nitride films the median was 0.8 too, but that range was 0.5 to 1.6, and it predicted the changes between one laboratory's films no better than assuming none. In–Zn and In–Ga–Zn oxides read 0.45 to 0.75, and no oxide of Hf or Zr could be checked. Other temperatures are nearly unchecked, and the cold values can be much lower still, as Si₃N₄'s was at 100 K.", "at_300_k_w_per_m_k": 0.739, "along_x_y_and_z_at_300_k_w_per_m_k": [0.773, 0.713, 0.731], "by_temperature_w_per_m_k": {"100 K": 0.354, "150 K": 0.49, "200 K": 0.598, "250 K": 0.679, "300 K": 0.739, "400 K": 0.816, "500 K": 0.859, "600 K": 0.886}}, "dielectric_response": {"method": "Perturbation theory in r²SCAN+rVV10 by our DFT code, on a shifted 2×2×2 mesh, with the ions' part from the harmonic modes at Γ. One soft mode can dominate that part in a cell.", "known_error": "These weren't themselves checked against measurements. In 356 oxide cells both constants were a median 2% above those of a method in VASP, whose static constant erred by about 25% against measured oxides. That one was 1.6 to 1.8 times too high for five of nine films with much La or Zr, and only 0.4 to 0.6 of the four highest measured constants, those of Nb₂O₅, SrTa₂O₆, LaLuO₃ and a bismuth borate.", "electronic_dielectric_constant": 3.94, "static_dielectric_constant": 18.1, "mean_born_charges_e": {"Al": 2.99, "Ba": 2.89, "Hf": 4.78, "O": -2.37, "Zr": 4.88}}, "run_times": ["r²SCAN+rVV10 relaxation, perturbation theory with a field and Allen–Feldman sums in our DFT code (99 atoms): 794 s on 16 vCPUs (AMD EPYC)."]}